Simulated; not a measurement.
{"formula": "(AsCl4)(AsF6)", "space_group": "P4/n", "property": "effective masses", "method": {"name": "r²SCAN+rVV10 without spin–orbit coupling or phonons, as the bare bands' conductivity masses, averaged over each edge's carriers at 300 K", "program": "The DFT code and BoltzTraP2 26.3.1"}, "notes": ["A carrier's mass is the harmonic mean over directions.", "The distance to the next band is the least at one k-point, among the states within 0.1 eV of the edge.", "Spin–orbit coupling splits a degenerate valence top, and can make the holes' density-of-states mass lighter.", "The remaining notes are on the crystal's structure and ground state.", "In a crystal of molecules, the gap in r²SCAN+rVV10 was typically 35 to 45% narrower than by G₀W₀ in our tests."], "structure": {"origin_choice": 2, "cell": {"a": 8.537, "c": 6.118}, "sites": [["As", "2a", 0.25, 0.75, 0], ["As", "2c", 0.25, 0.25, 0.3168], ["Cl", "8g", 0.059, 0.7063, 0.2001], ["F", "2c", 0.25, 0.25, 0.0354], ["F", "2c", 0.25, 0.25, 0.6024], ["F", "8g", 0.0593, 0.3233, 0.3193]], "relaxed_in": "r²SCAN+rVV10", "starting_structure": "a measured one from the Crystallography Open Database"}, "values": {"electron_mass_mₑ": 3.3, "electron_masses_by_direction_mₑ": {"in the ab plane": 2.3, "along c": 43}, "electron_density_of_states_mass_mₑ": 3.8, "effective_density_of_conduction_states_at_300_K_per_cm3": 1.8e+20, "conduction_bottom_at": "Γ", "distance_to_the_next_conduction_band_eV": 0.14, "hole_mass_mₑ": 7.2, "hole_masses_by_direction_mₑ": {"in the ab plane": 6.0, "along c": 12}, "hole_density_of_states_mass_mₑ": 13, "effective_density_of_valence_states_at_300_K_per_cm3": 1.2e+21, "valence_top_at": "Z", "distance_to_the_next_valence_band_eV": 0.0}, "ground_state": {"method": "r²SCAN+rVV10", "program": "dft", "energy_above_hull_meV_per_atom": 0, "magnetic_order": "none"}, "notes_on_the_results": {"notes": ["Two bands meet at the valence top, to within 5 meV.", "The remaining notes are on the crystal's structure and ground state.", "Its volume ends 7% smaller than in the measured structure from which it began. The calculation leaves out thermal and zero-point expansion."], "on_the_method": {"known_error": "We have no test on crystals of molecules or on bands as narrow as its electrons' and holes', whose masses depend strongly on the functional, and whose real carriers often hop as small polarons."}}, "run_times": {"this_property": ["r²SCAN+rVV10 single point with band energies, 5 runs (24 atoms, 24 k-points): from 11 s (bands at 26 k-points) to 37 s (bands at 320 k-points) on 16 vCPUs (AMD EPYC), summing to 2.1 min.", "r²SCAN+rVV10 single point with band energies (24 atoms, 24 k-points, bands at 1 k-point): 11 s on 4 vCPUs (AMD EPYC).", "BoltzTraP2, band interpolation and Boltzmann transport (24 atoms, 14 bands, 406 irreducible k-points): 5 s on 4 vCPUs (Intel Xeon).", "Together these used 34 vCPU-minutes."]}}